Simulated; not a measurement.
{"formula": "Ti5VC4", "space_group": "C2/m", "property": "plasma frequency and Fermi velocity", "method": {"name": "r²SCAN", "program": "Our DFT code and BoltzTraP2 26.3.1", "known_error": "In our tests on 28 metals, its plasma frequencies missed the measured ones by 13% in the median and were mostly too high, most of all in the magnets Fe and FeSn, at 1.7 and 2.6 times the measured."}, "notes": ["BoltzTraP2 interpolated the bands from 3818 irreducible k-points. The sums over the Fermi surface are at 300 K, without spin–orbit coupling. The plasma frequency is Drude's, unscreened. All electrons are taken to have one mean free path λ, which isn't calculated. Correlations that make electrons heavier are left out."], "values": {"plasma_frequency_eV": 2.62, "rms_fermi_velocity_1e5_m_per_s": 2.1, "resistivity_times_mean_free_path_1e-16_ohm_m2": 18.0, "lowest_plasma_frequency_eV": 2.23, "highest_plasma_frequency_eV": 2.98, "resistivity_times_mean_free_path_along_best_axis_1e-16_ohm_m2": 14.0, "resistivity_times_mean_free_path_along_worst_axis_1e-16_ohm_m2": 23.7}, "structure": {"cell": {"a": 13.105, "b": 3.054, "c": 6.039, "beta": 104.45}, "sites": [["Ti", "2a", 0, 0, 0], ["Ti", "4i", 0.3357, 0, 0.6484], ["Ti", "4i", 0.3376, 0, 0.1776], ["V", "2c", 0, 0, 0.5], ["C", "4i", 0.1684, 0, 0.5933], ["C", "4i", 0.4987, 0, 0.2515]], "relaxed_in": "r²SCAN", "starting_structure": "a calculated one from the Alexandria database"}, "ground_state": {"method": "r²SCAN", "program": "our DFT code", "energy_above_hull_meV_per_atom": 109, "magnetic_order": "none"}, "repeats": [{"of": "a sum over the Fermi surface", "report": ["Fermi surface at 300 K, on the structure that our DFT code relaxed, by BoltzTraP2 on VASP's bands in r²SCAN without spin–orbit coupling.", "The plasma frequency is 2.93 eV along b, 2.58 at 27° from the normal to the ab plane and 2.22 at 5° from [10−1], with a root mean square of 2.59. The root-mean-square velocity is 2.08 × 10⁵ m/s. On its own k-mesh and at 300 K, this sum has 0.69 states per eV and atom at the Fermi level.", "With one mean free path for all electrons, the resistivity times that path is 14.3 × 10⁻¹⁶ Ω m² along b, 18.9 at 27° from the normal to the ab plane and 23.8 at 5° from [10−1], with a harmonic mean of 18.2.", "Each run chooses its own uniform k-mesh, which here has 4,680 points, so part of any difference from another run may be the mesh's."], "run_times": {"this_calculation": ["BoltzTraP2, band interpolation and Boltzmann transport, 3 runs (10 atoms): from 4 s (6 bands, 176 irreducible k-points) to 13 s (5 bands, 1,217 irreducible k-points) on 4 vCPUs (AMD EPYC), summing to 21 s."]}}], "notes_on_the_results": {"notes": ["The plasma frequency is 2.98 eV along b, 2.59 at 28° from the normal to the ab plane and 2.23 at 7° from [10−1], with a root mean square of 2.62. On their own k-mesh, these sums have 0.69 states per eV and atom at the Fermi level.", "The resistivity times λ is 14.0 × 10⁻¹⁶ Ω m² along b, 18.8 at 29° from the normal to the ab plane and 23.7 at 7° from [10−1], with a harmonic mean of 18.0."]}, "run_times": {"this_property": ["Our DFT code, r²SCAN single point with band energies, 8 runs (10 atoms, 450 k-points): from 9 s (bands at 176 k-points) to 34 s (bands at 1,909 k-points) on 16 vCPUs (AMD EPYC), summing to 2.4 min.", "BoltzTraP2, band interpolation and Boltzmann transport, 3 runs (10 atoms, 5 bands): from 5 s (176 irreducible k-points) to 11 s (1,217 irreducible k-points) on 4 vCPUs (AMD EPYC), summing to 22 s.", "BoltzTraP2, band interpolation and Boltzmann transport (10 atoms, 5 bands, 3,818 irreducible k-points): 51 s on 32 vCPUs (AMD EPYC).", "Together these used 67 vCPU-minutes."]}}